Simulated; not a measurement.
{"step": "acac* → CH3C(CH)O* + CH3CO*", "abbreviations": {"acac": "acetylacetonate, C5H7O2"}, "face": "CoSi₂(110)", "about": "Part of a network of reactions for the thermal atomic layer deposition of CoSi2 on itself. The slab was cut from the crystal at rev-vdW-DF2's lattice (a = 5.349 Å), and is 7.6 Å thick, with its lowest 60% of atoms held and Co and Si outermost. In rev-vdW-DF2 its surface energy is 16% above that of the lowest face that was tried, (111), at chemical potentials midway between those of the film's equilibria with its two neighbouring solids. In rev-vdW-DF2's tests of this slab with Cl, CO and an adatom, a finer k-mesh than the energies' moved an energy of adsorption by up to 0.03 eV (1.8%), a wider cell (where the site was the same) by 0.02 eV (1.3%), and more held layers by 0.03 eV (1.8%), where the percentages are of those energies' mean size.", "method": "Plane-wave PAW DFT in our DFT code. rev-vdW-DF2 made the structures and vibrations, from starts that learned potentials proposed, and r²SCAN+rVV10, optB88-vdW and RPBE are single points on those structures. optB88-vdW is close kin to rev-vdW-DF2, so their agreement shows little, and RPBE has no dispersion, so it binds large fragments too weakly. A star marks what is adsorbed. Each fragment is alone in its cell on a clean face, where a film that grows is crowded and rough. Energies are electronic, with no zero-point energy unless they say so. The slab is Co30Si60, with its lowest 54 atoms held, in a cell of 1.21 nm² by 25 Å, with a dipole correction. Its k-mesh is 2×2 shifted for structures and 3×3 shifted for energies, which are extrapolated from a Gaussian smearing of 0.2 eV. Each energy had a search for lower electronic states. rev-vdW-DF2's also tested for a magnet, and the other methods have spin only where it found one. Wavenumbers are with the slab held still, so by the reduced mass the stretch of a bond to one of its atoms is too low, by up to about half where that atom is much the lighter. Reactants and products are each at their lowest found, and apart, from runs that aren't among those timed here. Atoms count as bonded within 1.22 times the sum of their covalent radii plus 0.1 Å, and hollows of different stacking aren't told apart.", "search": "The learned potential PET-MAD began 18 scans and 40 guesses with the bonds half made, and refined the lowest, which it also tried at 24 other places. Another learned potential climbed from 32 copies of the lowest tops. DFT tried 2 of the lowest paths, and a lower one may exist. Moves between sites and conformers are taken to be faster than the step. One calculator jumped between all these structures, which is the likely cause of any warning on its trajectory's energy.", "known_errors": ["Against 15 barriers of small molecules on Ru, Rh, Ir and NiAl, derived from measurements (three are those of functionals that match molecular beams, one of them RPBE), the mean absolute error was 0.41 eV (46% of the mean size) in rev-vdW-DF2, 0.50 (55%) in r²SCAN+rVV10, 0.35 (39%) in optB88-vdW and 0.16 (18%) in RPBE. On average rev-vdW-DF2 put the 7 from the gas 0.56 eV (77%) too low, the 5 splittings on the surface 0.29 eV (31%) too low and the 3 recombinations 0.28 eV (22%) too high. In rev-vdW-DF2, 29 differences between them of over 0.2 eV (0.87 on average) were 58% off, and 86% had the right sign. So rev-vdW-DF2 missed our pass mark (0.2 eV and 25%, with differences under 50% off and 85% right in sign). RPBE met it. Trends between faces are barely tested. No measured case had a halogen, a precursor or a large ligand, or was on Mo or a silicide.", "A random 162 steps were searched again on PET-MAD alone, about three times as hard and from another seed. In rev-vdW-DF2 its top was over 0.1 eV lower (about 14% of a typical barrier) in 24, and that much higher in 11. Only 10 of the lower ones were converged saddles that lead to the products, and those were at most 0.5 eV lower.", "As a test of the program alone, VASP made r²SCAN+rVV10 single points on the same structures for 1099 steps of smaller fragments without spin. Its barriers differed from our DFT code's by a mean 0.004 eV (0.6% of their mean size), and by at most 0.03."], "outcome": "The top is a saddle that was converged on DFT's forces, with a negative curvature along its mode. DFT relaxations from its two sides gave the structures before and after it. Those could stop at 0.05 eV/Å, so either may be a shelf and no true minimum.", "top_above_the_reactants_eV": {"rev-vdW-DF2": 0.61, "r²SCAN+rVV10": 0.64, "optB88-vdW": 0.61, "RPBE": 0.52, "range": "0.12 eV, 20% of their mean size (0.03 eV without RPBE)"}, "reaction_energy_eV": {"rev-vdW-DF2": -0.03, "r²SCAN+rVV10": -0.15, "optB88-vdW": -0.02, "RPBE": -0.21, "range": "0.19 eV, 185% of their mean size (0.13 eV without RPBE)", "signs": "too near zero to tell"}, "rates": {"about": "By transition-state theory, at kT/h over the highest in free energy of the top and the two sides, with no tunnelling, diffusion or count of equivalent paths. Where two fragments meet, a constant is per site, and is to be multiplied by both coverages. The adsorbate's atoms vibrate harmonically on a rigid slab, with imaginary modes and those under 50 cm⁻¹ raised to that, which understates the entropy of what is loosely bound.", "°C": [200, 300, 400], "forward": {"rev-vdW-DF2_zero_point_change_to_the_top_eV": -0.06, "rev-vdW-DF2_prefactor_over_the_top_at_300_°C_per_s": "2.6e+13", "log10_rate_constant_per_s": {"rev-vdW-DF2": [7.5, 8.6, 9.4], "r²SCAN+rVV10": [7.2, 8.3, 9.1], "optB88-vdW": [7.6, 8.6, 9.4], "RPBE": [8.5, 9.4, 10.1], "range": [1.3, 1.1, 1.0], "range_without_RPBE": [0.4, 0.3, 0.3]}}, "backward": {"rev-vdW-DF2_zero_point_change_to_the_top_eV": 0.0, "rev-vdW-DF2_prefactor_over_the_top_at_300_°C_per_s": "2.2e+12", "log10_rate_constant_per_s": {"rev-vdW-DF2": [5.5, 6.7, 7.6], "r²SCAN+rVV10": [3.9, 5.4, 6.4], "optB88-vdW": [5.6, 6.8, 7.6], "RPBE": [4.5, 5.9, 6.8], "range": [1.7, 1.4, 1.2], "range_without_RPBE": [1.7, 1.4, 1.2]}}}, "in_rev-vdW-DF2": {"apart": {"acac*": "C to 1 Si; O to 1 Si (×2); C to 1 Co (×2)", "CH3CO*": "C to 1 Si; O to 1 Si", "CH3C(CH)O*": "C to 1 Co and 1 Si; C to 1 Co; O to 1 Si"}, "along_the_path": {"before": {"eV_against_the_top_on_the_structures_mesh": -0.61, "parting_C7–C9_Å": 1.52, "bonded": "O to 1 Si (×2); C to 1 Co; H to 1 Co; C to 1 Si"}, "top": {"eV_against_the_top_on_the_structures_mesh": 0.0, "parting_C7–C9_Å": 2.16, "bonded": "O to 1 Si (×2); C to 1 Co; C to 1 Si"}, "after": {"eV_against_the_top_on_the_structures_mesh": -0.08, "parting_C7–C9_Å": 2.9, "bonded": "O to 1 Si (×2); C to 1 Co; C to 1 Si"}}, "at_the_top": {"bonds_to_the_slab_Å": {"O6–Si(s)": [1.78], "C7–Co(s)": [1.95], "C9–Si(s)": [1.91], "O14–Si(s)": [1.77]}, "own_bonds_Å": {"C1–C5": 1.49, "C5–O6": 1.33, "C5–C7": 1.4, "C9–C10": 1.5, "C9–O14": 1.33}, "bader_charge_e": -1.97, "bader_charges_e": {"C1": 0.03, "C5": 0.6, "O6": -1.32, "C7": -0.28, "C9": 0.07, "C10": 0.03, "O14": -1.31}, "work_function_eV": {"clean": 5.09, "with_it": 4.24}, "d_band_centre_of_the_bonded_atoms_when_clean_eV": -1.17, "largest_move_of_a_slab_atom_Å": 0.29, "wavenumbers_cm-1": "145i 58 111 140 170 177 193 207 253 280 319 350 389 463 554 575 622 652 860 904 930 981 984 1000 1075 1115 1188 1283 1336 1343 1367 1409 1415 1423 1439 2904 2919 2982 2998 3028 3034 3054", "structure_Å": "C1 0.00 0.00 3.62; H2 0.41 -0.93 4.04; H3 -0.73 0.43 4.32; H4 0.84 0.71 3.51; C5 -0.60 -0.23 2.28; O6 0.11 -1.05 1.51; C7 -1.75 0.38 1.77; H8 -2.45 0.71 2.55; C9 -1.13 2.44 1.63; C10 -1.75 3.06 2.84; H11 -1.67 4.15 2.72; H12 -2.82 2.81 2.94; H13 -1.21 2.78 3.76; O14 0.18 2.69 1.55; Si(s) -0.65 -1.52 -0.04; Co(s) -2.50 -0.14 0.04; Si(s) -2.00 2.10 -0.04; Si(s) 0.87 3.00 -0.05"}}, "run_times": ["a search for a fragment's poses with the learned potential PET-MAD (104 atoms): 932 s on 16 vCPUs (Intel Xeon).", "a search for a step's saddles with the learned potential PET-MAD (104 atoms): 1,021 s on 16 vCPUs (Intel Xeon).", "rev-vdW-DF2 search for a saddle and its ends in our DFT code, with the learned potential PET-MAD choosing the steps (104 atoms): 2,073 s on 16 vCPUs (Intel Xeon).", "rev-vdW-DF2 relaxation of a slab in our DFT code (90 atoms): 25 s on 16 vCPUs (AMD EPYC).", "rev-vdW-DF2 single point on a slab in our DFT code, with a search for lower electronic states, 3 runs (90 to 104 atoms): 59 to 516 s each on 16 vCPUs (AMD EPYC, Intel Xeon).", "r²SCAN+rVV10 single point on a slab in our DFT code, with a search for lower electronic states, 2 runs (90 to 104 atoms): 132 to 201 s each on 16 vCPUs (AMD EPYC).", "optB88-vdW single point on a slab in our DFT code, with a search for lower electronic states, 2 runs (90 to 104 atoms): 154 to 178 s each on 16 vCPUs (Intel Xeon).", "RPBE single point on a slab in our DFT code, with a search for lower electronic states, 2 runs (90 to 104 atoms): 38 to 86 s each on 16 vCPUs (AMD EPYC, Intel Xeon).", "searches for saddles and their ends with a learned potential, and not DFT (104 atoms): 26 s on one shared H100.", "rev-vdW-DF2 force constants of an adsorbate by finite differences in our DFT code, 3 runs (104 atoms): 602 to 1,224 s each on 16 vCPUs (Intel Xeon)."]}